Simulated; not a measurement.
{"formula": "Cs2Au2UTe4", "space_group": "C2/m", "property": "magnetic ground state among collinear orders", "method": {"name": "r²SCAN+rVV10", "program": "dft", "known_error": "On compounds of Ce, Yb and the actinides in our tests, it told rightly whether a magnet has a net moment or is an antiferromagnet in 29 of 41, and gave moments to 30 of 43 that have no magnetic order. Its competing phases and elements may have used any of our builds. Put on one zero, their energies agreed within 0.13 meV per atom in nine of ten, but about one magnetic run in fifty ended in another state."}, "notes": ["The moments are spins alone, and a site's is that within a sphere whose radius is about 0.4 of its atom's shortest bond.", "A label such as Te1 counts that element's sites, in the structure's order.", "The values with spin–orbit coupling rest on a further run, with no atom moved and the spins started along c. All the others leave it out. A small change in an actinide's spin doesn't show that the coupling matters little.", "A partly filled 5f shell has several states in r²SCAN, and a calculation can end in one that is up to 0.1 eV per atom above the lowest, with another gap and another ranking of the magnetic orders. In our tests, r²SCAN's volumes for metals with moments on uranium ran from 4% too small to 7% too large.", "The moments on uranium are the spins alone, without the orbital moment, which opposes the spin and is usually as large or larger. The real moments on uranium, and their order, may be quite different, and in many such metals they vanish.", "DFT can miss strong correlation in the 5f bands of uranium, so the real states at the Fermi level may be quite different.", "r²SCAN+rVV10 can give a metal moments that are too large, or that the real one lacks, and can choose the wrong order."], "caution": "Some of these results are doubtful; see the notes after them.", "structure": {"cell": {"a": 18.765, "b": 4.607, "c": 8.246, "beta": 112.26}, "sites": [["Cs", "4i", 0.1449, 0, 0.612], ["Au", "4i", 0.3723, 0, 0.7917], ["U", "2a", 0, 0, 0], ["Te", "4i", 0.1834, 0, 0.1394], ["Te", "4i", 0.4903, 0, 0.2469]], "relaxed_in": "r²SCAN+rVV10", "starting_structure": "a calculated one from the Alexandria database"}, "values": {"magnetic_order": "antiferromagnetic", "kind_of_order_is_decided_in_this_method": false, "net_moment_μB_per_formula_unit": 0.0, "site_moments_μB": {"U": [2.29, -2.29], "Te1": [0.04, -0.04], "Te2": [0.07, -0.07]}, "with_spin_orbit": {"sizes_of_spin_moments_μB": {"U": 2.12}}, "without_it_on_the_same_k_points": {"sizes_of_spin_moments_μB": {"U": 2.3}}, "list_of_orders": [{"order": "the ground state's order (spins opposed in none of the U–U pairs at 4.60 Å, all at 8.25 Å and all at 9.67 Å)", "energy_meV_per_magnetic_atom": -3.6}, {"order": "spins opposed in none of the U–U pairs at 4.60 Å, all at 8.25 Å and half at 9.67 Å", "energy_meV_per_magnetic_atom": -3.0}, {"order": "spins opposed in none of the U–U pairs at 4.60 Å, half at 8.25 Å and all at 9.67 Å", "energy_meV_per_magnetic_atom": -2.9}, {"order": "spins opposed in none of the U–U pairs at 4.60 Å, none at 8.25 Å and all at 9.67 Å", "energy_meV_per_magnetic_atom": -2.2}, {"order": "parallel spins", "energy_meV_per_magnetic_atom": 0}, {"order": "spins opposed in all of the U–U pairs at 4.60 Å, all at 8.25 Å and half at 9.67 Å", "energy_meV_per_magnetic_atom": 15.5}]}, "ground_state": {"method": "r²SCAN+rVV10", "program": "dft", "energy_above_hull_meV_per_atom": 23}, "notes_on_the_results": {"notes": ["By their coarse meshes of k-points, the list's energies can be several meV off.", "The magnetic order is undecided, since the lowest states are too close to rank with confidence. One of them has a net moment of 2.0 μB per formula unit, and the values are for another. Spins are parallel out to 4.61 Å, and opposed in all of the U–U pairs at 8.25 Å and in none at 9.21 Å.", "This is the lowest state found from ten collinear starts. The list's distances and energies, per U, are from rougher runs with fewer k-points, on the structure relaxed from parallel spins. With the two compared states relaxed and with the full k-points, this state lies 3.3 meV per U below parallel spins. The list leaves out further states, from −1.5 up."]}}